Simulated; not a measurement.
{"property": "how strain changes a hop's barrier", "host": "α-quartz", "formula": "SiO2", "defect": "an interstitial He", "symbol": "He_i", "method": "Plane-wave PAW DFT, in a supercell of 144 sites with one k-point away from Γ, Gaussian smearing of 0.01 eV and no symmetry, at 0 K and without vibrations, dispersion or spin–orbit coupling. The starts are the lowest form and the highest saddle of the lowest path for long-range travel that a search with elastic bands had found in r²SCAN, without strain and with an older build. r²SCAN relaxed the atoms to 0.005 eV/Å without strain, and to 0.01 at each strain of the series. The saddle, to twice those forces, came from a minimum-mode search that tested its curvature and order once but not its ends, and was mostly followed by relaxations across that mode and our own Newton steps along it. HSE06 and PBEsol each moved the atoms again, without strain. Each method has its own lattice and elastic constants, and its cutoff's middle is 570 eV in r²SCAN, 510 eV in HSE06 and 510 eV in PBEsol. Each relaxed cell was searched for lower electronic states. A strained one starts from the unstrained structure and magnetic order, so another form may come lower under strain. Dipoles come from the stress less the perfect supercell's, averaged over the defect's own symmetry.", "known_error": "This kind missed its check against measurements. The main methods missed five measured migration volumes, all small, by 93% of their mean size on average. Only one was in a host with a gap, germanium, where r²SCAN has the right sign but over twice the size. No saddle's anisotropy was checked. A migration volume can depend on the supercell's size, mostly in oxides and Ge. In r²SCAN a larger supercell changed 13 of 77 migration volumes by over 10% and 0.5 Å³, with a median of 19% among those. Ten of them were among the 32 in oxides, and two among the five in Ge.", "definitions": "Strain and stress are positive in tension. The conventional cell's a lies along x and its b in the plane of x and y, and tensors are listed as xx, yy, zz, yz, xz and xy. The elastic dipole is minus the formation energy's slope in the strain, with the atoms' chemical potentials fixed. The relaxation volume is that energy's slope in the pressure, where 1 Å³ is 6.24 meV/GPa. It's the crystal's change of volume at a fixed number of sites. An atom's listed neighbours are only its nearest, and may leave out bonds that are over about a tenth longer. The barrier is the saddle's energy over the lowest form's, which needn't lie beside it, and leaves out the defect's formation. The migration dipole is the saddle's less the mean over the lowest form's orientations, and a positive migration volume means that pressure raises the barrier. Under biaxial strain the crystal is a film on the named plane with a free face, and under uniaxial stress a bar along the named direction with free sides, both by linear elasticity. Slopes are for the printed orientation under each equivalent plane or direction. The series takes at each sign the one that lowers the energy most, as if the defect could turn, and does so for the form and the saddle separately, so it gives the easiest copy of this hop, which needn't be enough for long-range travel. The barrier's slopes hold only while a strain splits the lowest form's orientations by less than kT.", "notes": ["In this host relaxation volumes, and the slopes that follow from them, can depend on the supercell's size. In r²SCAN a larger supercell changed 5 of 14 tested states' relaxation volumes in this host by 12 to 26%.", "This charge needn't be the stable one at a given Fermi level.", "Without strain, one such path runs only along one line, or any equivalent one, and the search found none as low that spreads further.", "In r²SCAN a first try at the saddle didn't finish, so its limits on the forces are 2.5 times the usual ones.", "The test that the saddle is of first order didn't settle.", "At a uniaxial strain of -1% in r²SCAN, the saddle may have changed its form, as an atom moved 0.49 Å."], "host_crystal": {"space_group": "P3_221", "a_b_c_Å": {"r²SCAN": [4.919, 4.919, 5.416], "HSE06": [4.982, 4.982, 5.467], "PBEsol": [4.949, 4.949, 5.441]}, "volume_per_atom_Å3": {"r²SCAN": 12.61, "HSE06": 13.06, "PBEsol": 12.82}, "bulk_modulus_GPa": {"r²SCAN": 38, "HSE06": 32, "PBEsol": 31}, "elastic_constants_in_r²SCAN_GPa": {"C11": 86, "C12": 9, "C13": 12, "C14": 18, "C24": -18, "C33": 106, "C44": 59, "C56": 18, "C66": 39}, "band_gap_eV": {"r²SCAN": 6.61, "HSE06": 7.7, "PBEsol": 5.73}, "gap_under_pressure_meV_per_GPa": {"r²SCAN": 93.1, "HSE06": 105.0, "PBEsol": 78.1}}, "lowest_form": {"charge": 0, "net_spin_μB": 0, "structure_in_r²SCAN": {"point_group_within_0.1_Å": "2", "in_words": "One He lies between the sites, with 6 O at 2.33 to 2.42 Å, 2 Si at 2.50 Å and 2 O at 2.69 to 2.71 Å.", "nearest_atoms_Å": ["He 0.00 0.00 0.00", "O -1.42 1.83 0.22", "O -1.43 -1.84 -0.21", "O 1.60 -0.61 -1.61", "O 1.60 0.62 1.63", "O -0.28 1.19 -2.09", "O -0.30 -1.16 2.10", "Si -0.38 -2.29 0.94", "Si -0.37 2.30 -0.91", "O 1.07 -2.46 0.25", "O 1.07 2.48 -0.22"]}, "Bader_charges_and_volumes_in_r²SCAN": "He -0.03 e and 6.5 Å³; the perfect host's O -1.68 e and 17.6 Å³; the perfect host's Si +3.37 e and 2.7 Å³", "elastic_dipole_eV": {"r²SCAN": [2.3, 2.4, 2.3, -1.1, 0.0, 0.0], "HSE06": [1.7, 1.8, 1.9, -1.5, 0.0, 0.0], "PBEsol": [2.0, 2.1, 2.0, -1.1, 0.0, 0.0]}, "relaxation_volume_Å3": {"r²SCAN": 9.9, "HSE06": 9.1, "PBEsol": 10.5}}, "saddle": {"charge": 0, "net_spin_μB": 0, "structure_in_r²SCAN": {"point_group_within_0.1_Å": "1", "in_words": "One He lies between the sites, with 4 O at 2.19 to 2.25 Å.", "nearest_atoms_Å": ["He 0.00 0.00 0.00", "O 1.79 1.12 0.58", "O -1.79 0.56 -1.22", "O -1.77 -0.77 1.13", "O 1.74 -1.28 -0.64"]}, "Bader_charges_and_volumes_in_r²SCAN": "He -0.03 e and 7.5 Å³", "elastic_dipole_eV": {"r²SCAN": [5.0, 1.0, 1.2, -0.7, 0.1, 0.1], "HSE06": [4.2, 1.2, 1.4, -0.7, 1.2, -0.5], "PBEsol": [4.3, 0.9, 1.1, -0.7, 0.0, 0.2]}, "relaxation_volume_Å3": {"r²SCAN": 10.4, "HSE06": 11.6, "PBEsol": 11.3}}, "hop": {"largest_moves_between_its_ends": "He by (0.0, -2.9, -1.8) Å", "barrier_eV": {"r²SCAN": 0.25, "HSE06": 0.22, "PBEsol": 0.21}, "migration_dipole_eV": {"r²SCAN": [2.6, -1.4, -1.1, -0.7, 0.1, 0.1], "HSE06": [2.4, -0.5, -0.6, -0.7, 1.2, -0.5], "PBEsol": [2.3, -1.1, -0.9, -0.7, 0.0, 0.2]}, "migration_volume_Å3": {"r²SCAN": 0.5, "HSE06": 2.6, "PBEsol": 0.8}, "slopes_of_the_barrier": {"meV_per_%_of_biaxial_strain": {"(0 0 1)": {"r²SCAN": -15, "HSE06": -20, "PBEsol": -13}}, "meV_per_%_of_strain_under_uniaxial_stress": {"[1 0 0]": {"r²SCAN": -32, "HSE06": -28, "PBEsol": -27}, "[1 1 0]": {"r²SCAN": 6, "HSE06": 8, "PBEsol": 4}, "[0 1 0]": {"r²SCAN": 8, "HSE06": -9, "PBEsol": 7}}}, "classical_rates_with_an_assumed_prefactor_of_1e13_per_s": {"at_400_°C": {"log10_of_hops_per_s": {"r²SCAN": 11.2, "HSE06": 11.4, "PBEsol": 11.4}, "factor_at_1_GPa_of_pressure": {"r²SCAN": 0.95, "HSE06": 0.76, "PBEsol": 0.92}, "range_of_the_methods_in_decades": 0.2}}}, "agreement_of_the_methods": "Each of the defect's volumes and slopes has 3 methods. Of the 7 that aren't close to zero, they differ on the sign of 1 (the uniaxial slope for the barrier on [0 1 0]), and their range is a median 36% of the largest size.", "series_in_r²SCAN": {"hydrostatic_pressure": {"volume_change_%": [-1.5, 0.0, 1.5], "pressure_GPa": [0.59, 0.0, -0.55], "lowest_form": {"change_in_formation_energy_meV": [37, 0, -34], "mean_distance_from_He_to_its_6_nearest_O_Å": [2.357, 2.372, 2.386]}, "saddle": {"change_in_formation_energy_meV": [38, 0, -36], "mean_distance_from_He_to_its_4_nearest_O_Å": [2.218, 2.23, 2.241]}, "barrier_eV": [0.247, 0.246, 0.243]}, "biaxial_strain_on_(0 0 1)": {"strain_%": [-2.0, -1.0, 0.0, 1.0, 2.0], "stress_GPa": [-2.01, -0.96, 0.0, 0.89, 1.7], "volume_change_per_unit_strain": 1.77, "lowest_form": {"change_in_formation_energy_meV": [95, 44, 0, -39, -72], "mean_distance_from_He_to_its_6_nearest_O_Å": [2.34, 2.355, 2.372, 2.388, 2.406]}, "saddle": {"change_in_formation_energy_meV": [122, 59, 0, -54, -105], "mean_distance_from_He_to_its_4_nearest_O_Å": [2.197, 2.214, 2.23, 2.246, 2.261]}, "barrier_eV": [0.272, 0.26, 0.246, 0.23, 0.213]}, "uniaxial_stress_along_[1 0 0]_unless_another_is_named": {"strain_%": [-1.0, 0.0, 1.0], "stress_GPa": [-0.77, 0.0, 0.77], "volume_change_per_unit_strain": 0.74, "lowest_form": {"direction": ["[1 1 0]", null, "[1 0 0]"], "change_in_formation_energy_meV": [17, 0, -21], "mean_distance_from_He_to_its_6_nearest_O_Å": [2.367, 2.372, 2.383]}, "saddle": {"direction": ["[0 1 0]", null, "[1 0 0]"], "change_in_formation_energy_meV": [0.0, 0, -47], "mean_distance_from_He_to_its_4_nearest_O_Å": [2.247, 2.23, 2.241]}, "barrier_eV": [0.228, 0.246, 0.22]}}, "run_times": ["r²SCAN relaxation and search for lower states of the perfect supercell, in the DFT code (144 atoms): 97 s on 8 vCPUs (AMD EPYC).", "r²SCAN relaxation and search for lower states, in the DFT code (145 atoms): 310 s on 8 vCPUs (Intel Xeon).", "r²SCAN relaxations and searches for lower states under strain of the perfect supercell, in the DFT code, 5 runs (144 atoms): 147 to 279 s each on 8 vCPUs (AMD EPYC).", "r²SCAN relaxations and searches for lower states under strain, in the DFT code (145 atoms): 603 s on 8 vCPUs (AMD EPYC).", "r²SCAN saddle search and search for lower states, in the DFT code, 2 runs (145 atoms): 424 to 610 s each on 8 vCPUs (AMD EPYC).", "r²SCAN saddle searches and searches for lower states under strain, in the DFT code (145 atoms): 1,363 s on 8 vCPUs (Intel Xeon).", "HSE06 relaxation and search for lower states of the perfect supercell, in the DFT code (144 atoms): 24 s on one H200.", "HSE06 relaxation and search for lower states, in the DFT code (145 atoms): 20 s on one H200.", "HSE06 saddle search and search for lower states, in the DFT code (145 atoms): 21 s on one H200.", "PBEsol relaxation and search for lower states of the perfect supercell, in the DFT code (144 atoms): 44 s on 8 vCPUs (AMD EPYC).", "PBEsol relaxation and search for lower states, in the DFT code (145 atoms): 109 s on 8 vCPUs (Intel Xeon).", "PBEsol saddle search and search for lower states, in the DFT code (145 atoms): 63 s on 8 vCPUs (AMD EPYC)."]}